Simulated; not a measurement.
{"formula": "YSb2", "space_group": "Pnma", "property": "optical response and colour of a metal", "method": {"name": "r²SCAN+rVV10", "program": "dft", "known_error": "In our tests on 21 metals, its reflectance near 633 nm missed the measured one by 4 percentage points in the median, but by 19 to 28 in copper, TiN and AuAl₂, and in an earlier test by 38 in VN."}, "notes": ["The spectrum is that of independent particles, without local fields or spin–orbit coupling. The free electrons' damping isn't calculated, but taken as 0.1 eV. The transitions between bands are smeared by 0.1 eV, and their lifetimes, which would smooth peaks and dips, are left out.", "A reflectance is a flat surface's at normal incidence, and the colour is that of its mirror reflection in daylight. They and ε are means over polarisations. The film is free-standing and has that mean ε, and the sunlight is AM1.5G. The sphere is far smaller than the wavelength, and a value for a range is a mean over photon energy.", "The lowest plasmon is taken as the first energy at which ε₁ rises through zero with an ε₂ under 2, or under 5 if that zero is sharp. The strongest peak of energy loss can lie far higher. Over 8 eV ε₁ often grazes zero, so the plasmon can be many eV wide, and another zero could have counted. Its energy hasn't been tested against measurement."], "structure": {"cell": {"a": 7.545, "b": 4.098, "c": 10.587}, "sites": [["Y", "4c", 0.2199, 0.25, 0.1518], ["Sb", "4c", 0.1031, 0.25, 0.84], ["Sb", "4c", 0.1283, 0.25, 0.4482]], "relaxed_in": "r²SCAN+rVV10", "starting_structure": "a calculated one from the Alexandria database"}, "values": {"unscreened_plasma_energy_of_free_electrons_eV": 3.26, "least_unscreened_plasma_energy_over_polarisations_eV": 1.96, "polarisation_of_plasmon_and_onset": "along b", "lowest_plasmon_eV": 15.26, "interband_onset_eV": null, "reflectance_percent": {"450 nm": 59, "550 nm": 53, "633 nm": 49, "650 nm": 49}, "permittivity_at_633_nm": {"ε1": 11, "ε2": 21}, "interband_ε2": {"0.5 eV": 37, "0.75 eV": 23, "1 eV": 19, "1.25 eV": 17, "1.5 eV": 20, "2 eV": 21, "3 eV": 17, "5 eV": 9.1}, "colour_CIELAB": {"L*": 78, "a*": -2, "b*": -6, "C*": 6}, "sunlight_absorbed_by_an_opaque_piece_percent": 47, "daylight_through_a_10_nm_film_percent": 18, "width_of_hyperbolic_range_eV": 0.0, "absorption_of_a_small_sphere_in_water_um2_per_um3": {"400 to 700 nm": 10, "700 to 1350 nm": 4.7}, "mean_interband_ε2_from_800_to_2500_nm": 22}, "ground_state": {"method": "r²SCAN+rVV10", "program": "dft", "energy_above_hull_meV_per_atom": 59, "magnetic_order": "none"}, "notes_on_the_results": {"notes": ["The free electrons' plasma energy is 3.26 eV (3.3 along a, 4.2 along b and 2.0 along c). The plasmon is given for light polarised along b, where the crystal conducts best. That polarisation's ε₁ first rises through zero at 1.17 eV, but with an ε₂ of 20 that is too damped to count as a plasmon. The lowest zero that is sharp, or has little loss, is the plasmon at 15.26 eV.", "Up to 8 eV, the mean ε₂ of the transitions between bands has a local peak of 28 at 2.5 eV. For light polarised along b, the ε₂ of the transitions between bands is already over 1 at 0.3 eV, the lowest energy that is looked at, so no onset is given. A clear window, in which it stays under 1 just above the plasmon, is looked for only where the plasmon lies under 5 eV.", "At 633 nm, by axis, ε is 13 + 28i along a, 6.9 + 21i along b and 14 + 14i along c. Depending on the polarisation, it reflects 55% along a, 50% along b and 43% along c, a contrast of 11 points by the unrounded values.", "The absorption of a small sphere of it in water has no strong, clear peak between 0.5 and 5 eV, but rises to 57 μm² per μm³ by 5 eV. The sphere's plasmon needs ε₁ near −3.5 and a small ε₂.", "From 3.17 eV to 4.22 eV, ε₁ is negative for one polarisation and positive for another, and that is the widest of several such stretches. But to count as hyperbolic it has to be larger in size than ε₂ in both, and no such range is 0.05 eV wide. Within that stretch it comes nearest at 3.40 eV, where ε is −4.1 + 14i along a, −2.2 + 15i along b and 2.7 + 13i along c.", "The remaining notes are on the crystal's structure and ground state.", "Another structure of this formula, one built by analogy with a form of TbSb₂, in space group Cmce, lies 13 meV per atom below the crystal."]}, "run_times": {"this_property": ["r²SCAN+rVV10 single point with independent-particle optics (12 atoms, 180 k-points, 90-point k-mesh for the optics, 194 bands, k·p interpolation between the k-points): 58 s on 16 vCPUs (Intel Xeon)."]}}